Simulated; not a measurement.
{"formula": "ZrTaRu", "space_group": "Cmcm", "property": "Bader charges", "method": {"name": "r²SCAN, with Bader's analysis of the density", "program": "our DFT code", "known_error": "In our tests on over 100 crystals, our DFT code's and VASP's mean charges of an element differed by 0.01 e in the median, and by about 0.3 e at most, in perchlorates, where our DFT code's match a calculation with all the electrons."}, "notes": ["A Bader charge is not an oxidation state: in a salt it's usually smaller, and in an alloy it also counts how the atoms share the space.", "Our own script averages the atoms' charges, and gives any maximum of the density on a bond between two like atoms of a non-metal or metalloid to those atoms.", "Electrons between the atoms, as in an electride, count as an atom's unless the density has a maximum there.", "The values leave out spin–orbit coupling."], "structure": {"cell": {"a": 3.252, "b": 14.212, "c": 4.568}, "sites": [["Zr", "4c", 0, 0.081, 0.25], ["Ta", "4c", 0, 0.7582, 0.25], ["Ru", "4c", 0, 0.4143, 0.25]], "relaxed_in": "r²SCAN", "starting_structure": "a calculated one from the Alexandria database"}, "values": {"mean_charges_e": {"Zr": 1.43, "Ta": 0.16, "Ru": -1.59}, "mean_basin_volumes_Å3": {"Zr": 13.5, "Ta": 17.7, "Ru": 21.6}}, "ground_state": {"method": "r²SCAN", "program": "our DFT code", "energy_above_hull_meV_per_atom": 26, "magnetic_order": "none"}, "run_times": {"this_property": ["Our DFT code, r²SCAN single point with Bader charges (6 atoms, 900 k-points): 27 s on 4 vCPUs (AMD EPYC)."]}}